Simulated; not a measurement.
{"formula": "Tl4SnTe3", "space_group": "I4/mcm", "property": "electric field gradients and quadrupole couplings", "method": {"name": "r²SCAN+rVV10", "program": "dft", "known_error": "In our tests on 74 crystals, 83 quadrupole couplings of various elements lay typically 10% from the measured ones, and within 25% four times in five, though small ones can be far off."}, "notes": ["The gradients are for atoms at rest. Vzz is the tensor's principal value of largest size. A site's number counts its element's sites in the structure's order.", "Spin–orbit coupling is left out, which can move the gradients at and beside Tl, Sn and Te. In our tests it moved some heavy elements' by next to nothing, and Bi's in Bi₂Se₃ by over half.", "We haven't compared a gradient at Tl with measurement, so the known error doesn't cover it.", "The remaining notes are on the crystal's structure and ground state.", "The ground state's two gaps alone don't show whether spin–orbit coupling has inverted the bands.", "With spin–orbit coupling a gap in r²SCAN+rVV10 is usually too narrow, unless the bands are inverted, so it needn't be nearer the real one than the gap without."], "caution": "The crystal's structure or ground state is in some doubt; see the notes after the results.", "values": {"sites": {"Tl": {"Vzz_1e21_V_per_m2": -13.9, "asymmetry": 0.34}, "Sn": {"Vzz_1e21_V_per_m2": -2.5, "asymmetry": 0.0, "Vzz_axis": "along c (towards a neighbouring Te)"}, "Te1": {"Vzz_1e21_V_per_m2": 17.3, "asymmetry": 0.0}, "Te2": {"Vzz_1e21_V_per_m2": 12.0, "asymmetry": 0.53}}}, "structure": {"cell": {"a": 8.823, "c": 13.042}, "sites": [["Tl", "16l", 0.1456, 0.6456, 0.1608], ["Sn", "4c", 0, 0, 0], ["Te", "4a", 0, 0, 0.25], ["Te", "8h", 0.3341, 0.8341, 0]], "relaxed_in": "r²SCAN+rVV10", "starting_structure": "a calculated one from the Materials Project"}, "ground_state": {"method": "r²SCAN+rVV10", "program": "dft", "energy_above_hull_meV_per_atom": 5, "magnetic_order": "none"}, "notes_on_the_results": {"notes": ["By Löwdin's projections, Sn's p orbital along the axis of Vzz holds 0.63 electrons, and the two across it 0.59 each on average. These counts move charge from anions to cations, so they compare only between sites with like neighbours, and to about 0.03 electron. In our tests an imbalance of under 0.2 electron followed the gradient poorly.", "The remaining notes are on the crystal's structure and ground state.", "The crystal lies 5 meV per atom above another structure of this formula, one from our own calculations in space group Cc.", "In r²SCAN+rVV10, a gap as narrow as this crystal's is often half the real one, or less."]}, "run_times": {"this_property": ["r²SCAN+rVV10 single point with electric field gradients (16 atoms, 75 k-points): 23 s on 4 vCPUs (AMD EPYC).", "r²SCAN+rVV10 single point (16 atoms, 75 k-points): 33 s on 4 vCPUs (AMD EPYC).", "Together these used 3.7 vCPU-minutes."]}}